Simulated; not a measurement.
{"formula": "NaSr2AcTe4", "space_group": "P2/m", "property": "effective masses", "method": {"name": "r²SCAN+rVV10 without spin–orbit coupling or phonons, as the bare bands' conductivity masses, averaged over each edge's carriers at 300 K", "program": "The DFT code and BoltzTraP2 26.3.1", "known_error": "In our tests against HSE06 with spin–orbit coupling, r²SCAN's mean masses were 8% off for the electrons of 12 semiconductors and 13% off for the holes of nine, which were mostly too light."}, "notes": ["A carrier's mass is the harmonic mean over directions.", "The distance to the next band is the least at one k-point, among the states within 0.1 eV of the edge.", "Spin–orbit coupling on its heavy atoms can change the masses markedly.", "The remaining notes are on the crystal's structure and ground state.", "The gap in r²SCAN+rVV10 is typically 20 to 30% too narrow, by our tests.", "With spin–orbit coupling a gap in r²SCAN+rVV10 is usually too narrow, so it needn't be nearer the real one than the gap without."], "values": {"electron_mass_mₑ": 0.42, "electron_masses_by_direction_mₑ": {"along b": 0.28, "along [101]": 0.3, "along [10−1]": 3.5}, "electron_density_of_states_mass_mₑ": 0.63, "effective_density_of_conduction_states_at_300_K_per_cm3": 1.3e+19, "conduction_bottom_at": "Γ", "distance_to_the_next_conduction_band_eV": 1.75, "hole_mass_mₑ": 0.96, "hole_masses_by_direction_mₑ": {"at 11° from [101]": 0.66, "across that direction": 1.2}, "hole_density_of_states_mass_mₑ": 1.3, "effective_density_of_valence_states_at_300_K_per_cm3": 3.8e+19, "valence_top_at": "Γ", "distance_to_the_next_valence_band_eV": 0.0}, "structure": {"cell": {"a": 8.074, "b": 4.73, "c": 8.135, "beta": 109.02}, "sites": [["Na", "1a", 0, 0, 0], ["Sr", "1f", 0, 0.5, 0.5], ["Sr", "1g", 0.5, 0, 0.5], ["Ac", "1e", 0.5, 0.5, 0], ["Te", "2m", 0.248, 0, 0.7527], ["Te", "2n", 0.2507, 0.5, 0.2491]], "relaxed_in": "r²SCAN+rVV10", "starting_structure": "a calculated one from the Alexandria database"}, "ground_state": {"method": "r²SCAN+rVV10", "program": "dft", "energy_above_hull_meV_per_atom": 19, "magnetic_order": "none"}, "run_times": {"this_property": ["r²SCAN+rVV10 single point with band energies, 6 runs (8 atoms, 32 k-points): from 17 s (bands at 56 k-points) to 56 s (bands at 320 k-points) on 16 vCPUs (Intel Xeon), summing to 3.5 min.", "BoltzTraP2, band interpolation and Boltzmann transport (8 atoms, 5 bands, 721 irreducible k-points): 22 s on 4 vCPUs (Intel Xeon).", "Together these used 57 vCPU-minutes."]}}